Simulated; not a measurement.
{"formula": "La3Os", "space_group": "Pnma", "property": "Mössbauer parameters", "of": {"nucleus": "189Os"}, "method": {"name": "r²SCAN", "program": "dft", "known_error": "These runs use's own PAW data, which differ from the ground state's."}, "notes": ["The parameters are for atoms at rest. Velocities are for the γ ray of 36.2 keV. The coupling is eQVzz, for the ground level's tabulated quadrupole moment Q of +860 mb (Stone, IAEA, INDC(NDS)-0833, 2021).", "The isomer shift is against a source of ¹⁸⁹Ir, from the density at the nucleus by a straight line that is fitted to the measured shifts of 5 sites. So few sites, none of them in an alloy, make the known error itself unsure, and three of them are complex ions, which we calculated in salts of our own choice. We haven't compared this nucleus's calculated couplings with measured ones.", "Spin–orbit coupling is left out, which can move the gradients at and beside Os. In our tests it moved some heavy elements' by next to nothing, and Bi's in Bi₂Se₃ by over half."], "structure": {"cell": {"a": 7.384, "b": 9.979, "c": 6.811}, "sites": [["La", "4c", 0.0674, 0.25, 0.1385], ["La", "8d", 0.1628, 0.0683, 0.6728], ["Os", "4c", 0.389, 0.25, 0.9511]], "relaxed_in": "r²SCAN", "starting_structure": "a calculated one from the Materials Project"}, "values": {"sites": {"Os": {"isomer_shift_mm_per_s": -2.47, "quadrupole_coupling_mm_per_s": 20.08, "Vzz_1e21_V_per_m2": 28.2, "asymmetry": 0.23, "Vzz_axis": "towards a neighbouring La"}}}, "ground_state": {"method": "r²SCAN", "program": "dft", "energy_above_hull_meV_per_atom": 22, "magnetic_order": null}, "notes_on_the_results": {"notes": ["By Löwdin's projections in the DFT code, Os's d orbitals hold 7.15 electrons, and dxy + dx²−y² − (dxz + dyz)/2 − dz² is +0.03, with z along the axis of Vzz. These counts move charge from anions to cations, so they compare only between sites with like neighbours, and to about 0.03 electron. A positive imbalance makes Vzz more positive, but uneven p orbitals, which aren't counted, often outweigh it."]}, "run_times": {"this_property": ["r²SCAN single point with electric field gradients (16 atoms, 392 k-points): 3.8 min on 4 vCPUs (Intel Xeon).", "r²SCAN single point with electric field gradients on a coarser k-mesh as a check (16 atoms, 200 k-points): 1.7 min on 4 vCPUs (Intel Xeon).", "r²SCAN single point (16 atoms, 200 k-points): 33 s on 16 vCPUs (AMD EPYC).", "Together these used 31 vCPU-minutes."]}}